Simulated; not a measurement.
{"formula": "Mn5O9F", "space_group": "P1", "property": "a calculation that gave no result", "of": {"calculation": "magnetocrystalline anisotropy", "settings": {"functional": "r2SCAN", "self-consistent": false}}, "method": {"name": "magnetocrystalline anisotropy, for the crystal as relaxed in r²SCAN+U+rVV10 (U = 1.7 eV on Mn)", "program": "dft"}, "notes": ["The remaining notes are on the crystal's structure and ground state.", "In our tests on oxides, the gap in r²SCAN with a U missed measured ones by 0.5 eV on average, and was about as often too wide as too narrow.", "r²SCAN+U+rVV10 can choose the wrong magnetic order, or give one to a crystal that really has none."], "caution": "The crystal's structure or ground state is in some doubt; see the notes after the results.", "structure": {"cell": {"a": 4.676, "b": 5.007, "c": 7.682, "alpha": 71.97, "beta": 70.06, "gamma": 79.68}, "sites": [["Mn", "1a", 0, 0, 0], ["Mn", "1a", 0.0001, 0.415, 0.2083], ["Mn", "1a", 0.978, 0.7953, 0.4211], ["Mn", "1a", 0.9912, 0.1969, 0.6113], ["Mn", "1a", 0.9964, 0.5902, 0.8116], ["O", "1a", 0.2009, 0.8408, 0.5757], ["O", "1a", 0.2033, 0.4463, 0.3755], ["O", "1a", 0.2137, 0.243, 0.767], ["O", "1a", 0.216, 0.655, 0.9678], ["O", "1a", 0.7642, 0.5153, 0.6809], ["O", "1a", 0.7825, 0.942, 0.8567], ["O", "1a", 0.7891, 0.1598, 0.4416], ["O", "1a", 0.7928, 0.3446, 0.0533], ["O", "1a", 0.7916, 0.7558, 0.2417], ["F", "1a", 0.2488, 0.0773, 0.1399]], "relaxed_in": "r²SCAN+U+rVV10 (U = 1.7 eV on Mn)", "starting_structure": "a calculated one from the Materials Project"}, "ground_state": {"method": "r²SCAN+U+rVV10", "program": "dft", "energy_above_hull_meV_per_atom": 124, "magnetic_order": "ferromagnetic", "kind_of_order_is_decided_in_this_method": false}, "notes_on_the_results": {"notes": ["The anisotropy is not settled, since the spins' response to spin–orbit coupling comes out unstable. An unstable response may be the method's fault, or the calculated collinear order may be no minimum.", "The remaining notes are on the crystal's structure and ground state.", "The magnetic order is undecided, since the lowest states are too close to rank with confidence.", "The gap depends on the order: in r²SCAN+U+rVV10 and on the same k-points, another state, with opposed spins and no net moment, has a gap that is 0.28 eV wider."]}, "run_times": {"this_calculation": ["r²SCAN single point with force-theorem magnetic anisotropy, stopped by an error, 3 runs (15 atoms, 120 k-points, spin-polarised): 78 s to 2.3 min each on 16 vCPUs (AMD EPYC), summing to 5.0 min."]}}